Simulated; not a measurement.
{"material": "AlN with Gd on 33.3% of the cation sites, as a (0001) film at +3% biaxial strain", "wanted": "its permittivity, stiffness and piezoelectric constants", "series": ["AlN with 16 X on cation sites, in a cell of 48 formula units, as a film at +3% strain: the element X changes", "AlN with n Gd on cation sites, in a cell of 48 formula units, as a film at +3% strain: the number n changes", "AlN with 16 Gd on cation sites, in a cell of 48 formula units, as a film: the strain changes"], "method": "Plane-wave PAW DFT in our DFT code, at 0 K, in a neutral periodic cell of 48 formula units, Al32Gd16N48, with a smooth cutoff centred at 570 eV (510 in HSE06). Structures were searched with the learned potential PET-MAD, and relaxed on the forces of r²SCAN+rVV10. The cations are in one fixed quasi-random arrangement. The film is a bulk cell with no surfaces, whose plane is held at this strain from the same composition's stress-free wurtzite phase (positive is tensile). Its height is free. The 4f shell of Gd is held in the core. Values in r²SCAN, PBEsol and LDA are each relaxed again in that functional, on its own lattice. Gaps are between the last filled and the first empty level on four k-points that include Γ, after a search for lower electronic states, and HSE06's are on the r²SCAN+rVV10 structures. Optical permittivities and Born charges are by perturbation theory, on k-points that our DFT code refines. The ions' harmonic response, the stiffness and the Berry phases are by finite differences on the k-point (¼, ¼, ¼).", "definitions": "Permittivities are relative and at fixed strain, stiffnesses are at fixed field, and piezoelectric constants are the proper ones. All are those of one domain, with no part from moving walls, hopping defects or a change of phase. Axis 3 is c, from a cation to the anion that it bonds along c, and the tensors are averaged about it. d33f = e33/C33 and e31f = e31 − e33·C13/C33 are a clamped film's, kt² = e33²/(e33² + ε₀·ε33·C33), and the sound speed is the longitudinal one at open circuit. Stiffnesses are the slopes of the stress in the strained state, and C13 is that of σ3. The effective polar frequency is that at which one vibration with all the Born charges' strength would give the ions' part of the permittivity. The shifts are means along axis 3, for a field or a strain along it, and linearity is tested only there. Coordinations are Hoppe's effective ones.", "known_errors": ["Mean errors of r²SCAN+rVV10 against measurements at room temperature, with marks that were set beforehand: undoped wurtzites' stiffness, 5% on 15 values (mark 10%); undoped wurtzites' piezoelectric constants, 17% on 6 values (mark 20%); undoped wurtzites' static permittivity, 8% on 5 values (mark 15%); AlScN's stiffness, 5% on 14 values (mark 10%) and 8% on 6 changes with doping (mark 50%); AlScN's piezoelectric constants e, 10% on 11 values (mark 20%) and 22% on 2 changes with doping (mark 50%); AlScN's piezoelectric constants d, 13% on 7 values (mark 30%); d33 in wurtzite alloys other than AlScN, 57% on 4 values (mark 30%), which misses; their gain in d33, 37% on 6 changes with doping (mark 50%); AlN alloys' coupling, 36% on 7 values (mark 30%) and 65% on 2 changes with doping (mark 50%), which misses; AlN alloys' sound speed, 6% on 5 values (mark 7%) and 20% on 3 changes with doping (mark 50%); AlN alloys' static permittivity, 19% on 8 values (mark 20%); wurtzites' optical permittivity, 12% on 11 values (mark 10%) and 37% on 5 changes with doping (mark 50%), which misses.", "For AlN and its alloys alone, the sizes were off by these amounts: static permittivity −35 to +15% (9 values); constants e −13 to +24% (14 values); constants d −22 to +28% (9 values); coupling −4 to +94% (7 values); stiffness −16 to +14% (19 values); optical permittivity −6 to −3% (3 values).", "Most alloys' measured values are films' or resonators', and laboratories differ by up to about half, so that error may not all be the method's. Strained films, GaN's piezoelectric constants and hosts other than AlN, GaN and ZnO weren't checked against measurements.", "Against denser k-meshes, in three alloys, the semilocal permittivities, stiffnesses and e33 moved by 0.2% at most, and the shears' e by under 2%.", "In 8 polar cells VASP, along our DFT code's patterns of shifts, differed on average by 12.6% in the ions' part of ε33, 1.2% in e33 and 0.3% in C33.", "In 12 nitride alloys, the standard deviation between two or three quasi-random arrangements was 0 to 8% in e33, 1 to 12% in d33f and 0 to 5% in ε33."], "phases": {"wurtzite": {"static_permittivity_33": {"r²SCAN+rVV10": 15.15, "r²SCAN": 15.31, "PBEsol": 16.2, "LDA": 15.74}, "static_permittivity_11": {"r²SCAN+rVV10": 11.62, "r²SCAN": 11.8, "PBEsol": 12.07, "LDA": 11.8}, "optical_permittivity_33": {"r²SCAN+rVV10": 5.5, "r²SCAN": 5.47, "PBEsol": 6.08, "LDA": 6.0}, "optical_permittivity_11": {"r²SCAN+rVV10": 5.46, "r²SCAN": 5.42, "PBEsol": 5.97, "LDA": 5.92}, "e33_C_per_m2": {"r²SCAN+rVV10": 2.28, "r²SCAN": 2.24, "PBEsol": 2.47, "LDA": 2.53}, "e31_C_per_m2": {"r²SCAN+rVV10": -0.59, "r²SCAN": -0.55, "PBEsol": -0.62, "LDA": -0.66}, "e15_C_per_m2": {"r²SCAN+rVV10": -0.25, "r²SCAN": -0.23, "PBEsol": -0.24, "LDA": -0.26}, "d33f_pm_per_V": {"r²SCAN+rVV10": 10.75, "r²SCAN": 10.66, "PBEsol": 12.77, "LDA": 12.34}, "e31f_C_per_m2": {"r²SCAN+rVV10": -1.75, "r²SCAN": -1.68, "PBEsol": -2.0, "LDA": -2.06}, "thickness_coupling_kt2_percent": {"r²SCAN+rVV10": 15.4, "r²SCAN": 15.0, "PBEsol": 18.0, "LDA": 18.3}, "C33_GPa": {"r²SCAN+rVV10": 212, "r²SCAN": 210, "PBEsol": 193, "LDA": 205}, "C11_GPa": {"r²SCAN+rVV10": 221, "r²SCAN": 218, "PBEsol": 213, "LDA": 224}, "C12_GPa": {"r²SCAN+rVV10": 106, "r²SCAN": 102, "PBEsol": 105, "LDA": 112}, "C13_GPa": {"r²SCAN+rVV10": 108, "r²SCAN": 106, "PBEsol": 108, "LDA": 114}, "C44_GPa": {"r²SCAN+rVV10": 84, "r²SCAN": 84, "PBEsol": 81, "LDA": 84}, "sound_speed_along_c_km_per_s": {"r²SCAN+rVV10": 6.84, "r²SCAN": 6.81, "PBEsol": 6.63, "LDA": 6.75}, "gap_eV": {"r²SCAN+rVV10": 2.68, "r²SCAN": 2.72, "PBEsol": 2.28, "LDA": 2.24, "HSE06": 3.44}, "lattice_constants_A": {"r²SCAN+rVV10": [3.45, 5.083], "r²SCAN": [3.457, 5.096], "PBEsol": [3.455, 5.056], "LDA": [3.427, 5.012]}, "what_explains_them_in_r²SCAN+rVV10": {"c_over_a": 1.473, "mean_u": 0.4031, "least_and_most_buckling_of_a_column_A": [0.15, 0.68], "volume_per_cation_site_A3": 26.2, "density_g_per_cm3": 5.35, "by_element": {"Al": {"coordination": 3.9, "bond_A": 1.945, "bader_charge_e": 2.47, "born_charge_11_33_e": [2.66, 2.77], "shift_against_N_pm_per_MV_per_cm": 0.38, "shift_against_N_pm_per_percent_of_strain": 1.2}, "Gd": {"coordination": 4.2, "bond_A": 2.291, "bader_charge_e": 1.87, "born_charge_11_33_e": [3.16, 3.49], "shift_against_N_pm_per_MV_per_cm": 0.57, "shift_against_N_pm_per_percent_of_strain": 1.88}, "N": {"coordination": 3.3, "bond_A": 1.992, "bader_charge_e": -2.27, "born_charge_11_33_e": [-2.83, -3.01]}}, "mean_stress_in_the_plane_GPa": 7.1, "effective_polar_frequency_11_33_per_cm": [484, 411], "ions'_part_of_the_permittivity_33": {"linear": 9.64, "between fields of ±1 MV/cm": 9.62}, "with_the_ions_clamped": {"e33_C_per_m2": -0.42, "C33_GPa": 337}, "ions'_part_of_e33_C_per_m2": {"linear": 2.7, "between strains of ±0.5%": 2.7}}}}, "changes": {"from": "AlN with Gd on 33.3% of the cation sites, as a (0001) film at 0% biaxial strain", "the wurtzite phase's static permittivity along c": {"r²SCAN+rVV10": 1.38, "r²SCAN": 1.43, "PBEsol": 1.71, "LDA": 1.57, "methods_agree_on_the_sign": "yes"}, "the wurtzite phase's e33, in C/m²": {"r²SCAN+rVV10": 0.47, "r²SCAN": 0.49, "PBEsol": 0.54, "LDA": 0.52, "methods_agree_on_the_sign": "yes"}, "the wurtzite phase's d33 with its plane clamped, in pm/V": {"r²SCAN+rVV10": 3.15, "r²SCAN": 3.28, "PBEsol": 3.98, "LDA": 3.62, "methods_agree_on_the_sign": "yes"}, "the wurtzite phase's thickness coupling kt², in %": {"r²SCAN+rVV10": 5.2, "r²SCAN": 5.5, "PBEsol": 6.3, "LDA": 6.1, "methods_agree_on_the_sign": "yes"}, "the wurtzite phase's C33, in GPa": {"r²SCAN+rVV10": -26, "r²SCAN": -28, "PBEsol": -27, "LDA": -25, "methods_agree_on_the_sign": "yes"}}, "r²SCAN+rVV10_structure_of_the_wurtzite_phase": {"cell_A": [[10.351, 0.0, 0.0], [0.0, 11.952, 0.0], [0.0, 0.0, 10.166]], "fractional_positions": {"Al": "0.9981 0.0182 0.9995; 0.1654 0.2401 0.0015; 0.9951 0.1558 0.2504; 0.9915 0.0143 0.5057; 0.1393 0.2577 0.5035; 0.9912 0.1734 0.7530; 0.1582 0.4103 0.7529; 0.9876 0.6771 0.2670; 0.1458 0.9295 0.2617; 0.9838 0.4940 0.5176; 0.9886 0.6734 0.7431; 0.1534 0.9250 0.7553; 0.3278 0.1681 0.2702; 0.5116 0.4052 0.2683; 0.5198 0.2468 0.4858; 0.3430 0.4931 0.0104; 0.5063 0.7424 0.9969; 0.5229 0.9197 0.2650; 0.5239 0.7505 0.5107; 0.5139 0.9046 0.7449; 0.8303 0.2434 0.9928; 0.6789 0.1541 0.2680; 0.6817 0.9951 0.5065; 0.8335 0.2474 0.5101; 0.6774 0.1625 0.7393; 0.8277 0.4104 0.7468; 0.6529 0.4943 0.9964; 0.8420 0.9229 0.2676; 0.6834 0.5021 0.5123; 0.8272 0.7499 0.5134; 0.6758 0.6663 0.7500; 0.8443 0.9279 0.7411", "Gd": "0.1548 0.4080 0.2296; 0.9892 0.4952 0.9716; 0.1512 0.7594 0.9999; 0.1501 0.7607 0.4925; 0.3381 0.9946 0.0016; 0.5060 0.2558 0.0157; 0.3420 0.9973 0.4832; 0.3259 0.1658 0.7267; 0.5097 0.4125 0.7321; 0.3428 0.6772 0.2384; 0.3279 0.4894 0.4815; 0.3365 0.6720 0.7456; 0.6739 0.0014 0.9926; 0.8303 0.4062 0.2486; 0.8243 0.7636 0.9868; 0.6756 0.6655 0.2461", "N": "0.9940 0.0034 0.1936; 0.1622 0.2178 0.1914; 0.9880 0.1703 0.4420; 0.1254 0.4102 0.4508; 0.0009 0.0143 0.6919; 0.1321 0.2613 0.6908; 0.9984 0.1769 0.9430; 0.1866 0.4024 0.9598; 0.9871 0.5332 0.1915; 0.1447 0.7681 0.2356; 0.9689 0.6524 0.4588; 0.1384 0.9434 0.4425; 0.9945 0.4980 0.7133; 0.1412 0.7655 0.7200; 0.9883 0.6703 0.9233; 0.1440 0.9407 0.9405; 0.3438 0.0028 0.2381; 0.5063 0.2395 0.2451; 0.3211 0.1959 0.4591; 0.5340 0.4098 0.4582; 0.3348 0.9705 0.7133; 0.5256 0.2303 0.6750; 0.3224 0.1746 0.9482; 0.4945 0.4313 0.9496; 0.3550 0.4798 0.2148; 0.5146 0.7795 0.1804; 0.3573 0.6834 0.4712; 0.5387 0.9030 0.4497; 0.3073 0.4866 0.6998; 0.5326 0.7524 0.6933; 0.3443 0.6552 0.9839; 0.5100 0.8870 0.9265; 0.6773 0.0000 0.2211; 0.8322 0.2208 0.1837; 0.6817 0.1591 0.4535; 0.8306 0.4105 0.4733; 0.6756 0.9985 0.6978; 0.8334 0.2482 0.6961; 0.6807 0.1755 0.9243; 0.8002 0.4002 0.9410; 0.6462 0.4811 0.1840; 0.8526 0.7724 0.2115; 0.6747 0.6627 0.4661; 0.8416 0.9183 0.4593; 0.6941 0.5133 0.6958; 0.8322 0.7582 0.7040; 0.6495 0.6497 0.9433; 0.8604 0.9403 0.9244"}}, "run_times": ["one phase's search with PET-MAD, and its r²SCAN+rVV10 relaxations in our DFT code (96 atoms): 196 s on 4 vCPUs (AMD EPYC).", "one phase's search with PET-MAD, and its r²SCAN+rVV10 relaxations in our DFT code (96 atoms): 197 s on 8 vCPUs (AMD EPYC).", "one phase's r²SCAN+rVV10 relaxations in our DFT code as a clamped film, with starts and steps from PET-MAD (96 atoms): 146 s on 8 vCPUs (AMD EPYC).", "r²SCAN+rVV10 relaxations and responses to fields and strains, for 1 phase, in our DFT code (96 atoms): 635 s on 16 vCPUs (AMD EPYC).", "the phases relaxed again in r²SCAN, in our DFT code, with steps from PET-MAD (96 atoms): 59 s on 8 vCPUs (AMD EPYC).", "r²SCAN relaxations and responses to fields and strains, for 1 phase, in our DFT code (96 atoms): 435 s on 16 vCPUs (AMD EPYC).", "the phases relaxed again in PBEsol, in our DFT code, with steps from PET-MAD (96 atoms): 58 s on 8 vCPUs (AMD EPYC).", "PBEsol relaxations and responses to fields and strains, for 1 phase, in our DFT code (96 atoms): 354 s on 16 vCPUs (AMD EPYC).", "the phases relaxed again in LDA, in our DFT code, with steps from PET-MAD (96 atoms): 66 s on 8 vCPUs (AMD EPYC).", "LDA relaxations and responses to fields and strains, for 1 phase, in our DFT code (96 atoms): 256 s on 16 vCPUs (AMD EPYC).", "HSE06 single points in our DFT code, with a search for lower electronic states (96 atoms): 11 s on one H200."]}